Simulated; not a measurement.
{"formula": "Pd6PtGe", "space_group": "Cmmm", "property": "plasma frequency and Fermi velocity", "method": {"name": "r²SCAN", "program": "The DFT code and BoltzTraP2 26.3.1", "known_error": "In our tests on 28 metals, its plasma frequencies missed the measured ones by 13% in the median and were mostly too high, most of all in the magnets Fe and FeSn, at 1.7 and 2.6 times the measured."}, "notes": ["BoltzTraP2 interpolated the bands from 5381 irreducible k-points. The sums over the Fermi surface are at 300 K, without spin–orbit coupling. The plasma frequency is Drude's, unscreened. All electrons are taken to have one mean free path λ, which isn't calculated. Correlations that make electrons heavier are left out."], "values": {"plasma_frequency_eV": 3.91, "rms_fermi_velocity_1e5_m_per_s": 3.13, "resistivity_times_mean_free_path_1e-16_ohm_m2": 12.0, "lowest_plasma_frequency_eV": 3.66, "highest_plasma_frequency_eV": 4.05, "resistivity_times_mean_free_path_along_best_axis_1e-16_ohm_m2": 10.4, "resistivity_times_mean_free_path_along_worst_axis_1e-16_ohm_m2": 13.2}, "structure": {"cell": {"a": 7.318, "b": 8.217, "c": 3.978}, "sites": [["Pd", "4e", 0.25, 0.25, 0], ["Pd", "4h", 0.288, 0, 0.5], ["Pd", "4j", 0, 0.2224, 0.5], ["Pt", "2a", 0, 0, 0], ["Ge", "2b", 0.5, 0, 0]], "relaxed_in": "r²SCAN", "starting_structure": "a calculated one from the Alexandria database"}, "ground_state": {"method": "r²SCAN", "program": "dft", "energy_above_hull_meV_per_atom": 52, "magnetic_order": "none"}, "notes_on_the_results": {"notes": ["The plasma frequency is 4.05 eV along a, 4.02 along c and 3.66 along b, with a root mean square of 3.91. On their own k-mesh, these sums have 0.89 states per eV and atom at the Fermi level.", "The resistivity times λ is 10.4 × 10⁻¹⁶ Ω m² along c, 12.5 along a and 13.2 along b, with a harmonic mean of 12.0."]}, "run_times": {"this_property": ["r²SCAN single point with band energies (8 atoms, 360 k-points, bands at 112 k-points): 26 s on 4 vCPUs (AMD EPYC).", "r²SCAN single point with band energies, 13 runs (8 atoms, 360 k-points): from 12 s (bands at 283 k-points) to 23 s (bands at 735 k-points) on 16 vCPUs (AMD EPYC), summing to 3.6 min.", "BoltzTraP2, band interpolation and Boltzmann transport, 4 runs (8 atoms, 8 bands): from 6 s (112 irreducible k-points) to 34 s (1,969 irreducible k-points) on 4 vCPUs (AMD EPYC), summing to 62 s.", "BoltzTraP2, band interpolation and Boltzmann transport (8 atoms, 8 bands, 5,381 irreducible k-points): 92 s on 32 vCPUs (AMD EPYC).", "Together these used 1.9 vCPU-hours."]}}